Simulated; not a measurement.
{"formula": "K2Cd(TeO3)2", "space_group": "R-3m", "property": "refractive index and optical absorption", "method": {"name": "r²SCAN by independent particles, moved to HSE06's gap, without excitons, local fields, phonons or spin–orbit coupling", "program": "dft", "known_error": "In our tests on 54 crystals with direct gaps over 1.2 eV, it missed the refractive index measured below the gap by 3% on average, while Abbe numbers were about a quarter too high, and absorption near the edge was often only half the measured."}, "notes": ["Local fields, which are strong in a molecule or a molecular ion, would lower the index most along its bonds, and can halve the birefringence. If p, d or f levels of Te form a band edge, spin–orbit coupling mixes them, which can brighten a weak or forbidden transition, though not one that parity forbids, and can shrink the spread between polarisations.", "Coordinates of k are in the reciprocal axes of the conventional cell.", "The remaining notes are on the crystal's structure and ground state.", "The gap in r²SCAN is typically 20 to 30% too narrow, by our tests."], "values": {"refractive_index_at_long_wavelengths": 1.84, "electronic_permittivity": 3.4, "refractive_index_at_589_nm": 1.89, "refractive_index_at_589_nm_by_polarisation": {"across c": 1.94, "along c": 1.77}, "birefringence_at_long_wavelengths": 0.158, "birefringence_at_589_nm": 0.178, "abbe_number": 28, "onset_of_direct_absorption_at_1_per_μm_eV": 4.82, "onset_above_band_gap_eV": 0.0, "onset_of_direct_absorption_at_10_per_μm_eV": 5.07, "direct_absorption_at_589_nm_per_μm": 0, "efficiency_of_an_ideal_solar_cell_0.5_μm_thick_by_direct_absorption_percent": 0.0}, "structure": {"cell": {"a": 5.967, "c": 19.152}, "sites": [["K", "6c", 0, 0, 0.1871], ["Cd", "3a", 0, 0, 0], ["Te", "6c", 0, 0, 0.3702], ["O", "18h", 0.162, 0.838, 0.5871]], "relaxed_in": "r²SCAN", "starting_structure": "a calculated one, made by putting other elements into a structure from the Materials Project or the Crystallography Open Database and relaxing it with the learned potential PET-OMat"}, "ground_state": {"method": "r²SCAN", "program": "dft", "energy_above_hull_meV_per_atom": 18, "magnetic_order": "none"}, "notes_on_the_results": {"notes": ["Every transition is moved up by 0.84 eV, which makes the least direct gap 4.82 eV, as in HSE06. That is also its band gap.", "The transition across r²SCAN's least direct gap, at a point near k = (0.32, 0.32, 0), is weak: its Kane energy 2|p|²/m is 0.47 eV, as a mean over polarisations (0.70 across c and 0.01 along c). The first transition at that point whose mean Kane energy is 1 eV or more lies 2.76 eV higher.", "Some polarisation reaches 1 per μm at 4.82 eV, and at 5.19 eV all of them do, a spread of 0.38 eV. By axis, it is first reached at 4.82 eV across c and 5.19 eV along c.", "Up to 12 eV, the mean ε₂, smoothed by 0.1 eV, has peaks of 4.0 at 5.8 eV, 3.1 at 6.5 eV, 4.3 at 7.4 eV and 3.4 at 11.5 eV.", "The onsets share the error of HSE06's gap. In our tests on crystals other than halides to which it gave 4 to 6 eV, HSE06 missed 14 measured band gaps by 0.4 eV on average, nearly always too narrow, and 28 edges of absorption by as much, either way."]}, "run_times": {"this_property": ["HSE06 single point with band energies (11 atoms, 25 k-points, bands at 5 k-points): 7 s on 16 vCPUs (AMD EPYC).", "r²SCAN single point with independent-particle optics (11 atoms, 108 k-points, 93 bands, k·p interpolation between the k-points): 39 s on 4 vCPUs (Intel Xeon).", "r²SCAN single point with independent-particle optics (11 atoms, 108 k-points, 1 k-point for the optics, 22 empty bands): 12 s on 4 vCPUs (Intel Xeon).", "Together these used 5.3 vCPU-minutes."]}}